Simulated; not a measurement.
{"formula": "Fe10O9F11", "space_group": "Pm", "property": "Bader charges", "method": {"name": "r²SCAN+U (U = 2.5 eV on Fe), with Bader's analysis of the density", "program": "our DFT code", "known_error": "In our tests on over 100 crystals, our DFT code's and VASP's mean charges of an element differed by 0.01 e in the median, and by about 0.3 e at most, in perchlorates, where our DFT code's match a calculation with all the electrons."}, "notes": ["Sites are numbered by element in the order of the structure's list, and are given only where an element's atoms differ by 0.05 e or more.", "A Bader charge is not an oxidation state: in a salt it's usually smaller, and in an alloy it also counts how the atoms share the space.", "Our own script averages the atoms' charges, and gives any maximum of the density on a bond between two like atoms of a non-metal or metalloid to those atoms.", "The remaining notes are on the crystal's structure and ground state.", "In our tests on five chlorides and bromides, the gap in r²SCAN with a U was up to 1.5 eV too narrow. We have tested no fluoride, whose gap may be several eV too narrow.", "r²SCAN+U can choose the wrong magnetic order, or give one to a crystal that really has none."], "values": {"mean_charges_e": {"Fe": 1.95, "O": -1.2, "F": -0.79}, "charges_of_unlike_sites_e": {"Fe1": 1.56, "Fe2": 1.98, "Fe3": 1.98, "Fe4": 2.0, "Fe5": 1.98, "Fe6": 2.02}, "mean_basin_volumes_Å3": {"Fe": 7.9, "O": 13.2, "F": 12.3}}, "structure": {"cell": {"a": 4.676, "b": 15.258, "c": 4.686, "beta": 91.66}, "sites": [["Fe", "1a", 0, 0, 0], ["Fe", "1b", 0.4441, 0.5, 0.493], ["Fe", "2c", 0.0352, 0.4016, 0.9948], ["Fe", "2c", 0.4537, 0.2985, 0.5113], ["Fe", "2c", 0.5043, 0.0927, 0.4966], ["Fe", "2c", 0.9591, 0.2073, 0.942], ["O", "1a", 0.301, 0, 0.2968], ["O", "1a", 0.701, 0, 0.6933], ["O", "1b", 0.1878, 0.5, 0.7972], ["O", "2c", 0.176, 0.3018, 0.7917], ["O", "2c", 0.299, 0.3987, 0.3008], ["O", "2c", 0.6695, 0.2015, 0.6667], ["F", "1b", 0.7963, 0.5, 0.1951], ["F", "2c", 0.1874, 0.1096, 0.7821], ["F", "2c", 0.2681, 0.201, 0.2768], ["F", "2c", 0.687, 0.4012, 0.699], ["F", "2c", 0.7824, 0.3029, 0.1828], ["F", "2c", 0.7839, 0.1115, 0.1801]], "relaxed_in": "r²SCAN+U (U = 2.5 eV on Fe)", "starting_structure": "a calculated one from the Materials Project"}, "ground_state": {"method": "r²SCAN+U", "program": "our DFT code", "energy_above_hull_meV_per_atom": 25, "magnetic_order": "ferrimagnetic"}, "run_times": {"this_property": ["Our DFT code, r²SCAN+U single point with Bader charges (30 atoms, 120 k-points, spin-polarised): 2.9 min on 16 vCPUs (Intel Xeon)."]}}